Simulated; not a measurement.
{"formula": "Mo", "space_group": "Im-3m", "property": "the elastic constants, and the bulk, shear and Young's moduli, in a hybrid", "method": {"name": "small strains in a hybrid, starting from the crystal as relaxed in r²SCANh", "program": "dft", "run_in": "r²SCANh", "as_run": ["The DFT code strained the relaxed crystal in r²SCANh. Its stresses are corrected for a coarse k-mesh by runs of r²SCAN. r²SCAN has next to no gap there, so that correction is rough. With unscreened exchange a metal's shear constants may be further off."], "in_general": "The crystal is strained slightly along each independent direction, in the hybrid that relaxed it and its own magnetic order. Each cell's atoms are relaxed on a coarse k-mesh, and r²SCAN's change of stress on a fine one corrects for that, except in a magnetic or correlated insulator, or where a strain nearly closes r²SCAN's gap. The moduli are Hill's means at 0 K. The DFT code relaxes the crystal and each strained cell's atoms, and gives the stresses. Our own scripts combine them and fit the constants."}, "caution": "Some of these results are doubtful; see the notes after them.", "values": {"bulk_modulus_in_GPa": 285, "shear_modulus_in_GPa": 138, "Young's_modulus_in_GPa": 357}, "structure": {"cell": {"a": 3.145}, "sites": [["Mo", "2a", 0, 0, 0]], "relaxed_in": "r²SCANh", "starting_structure": "a measured one from the Crystallography Open Database"}, "notes_on_the_results": {"notes": ["The DFT code strained the relaxed crystal in r²SCANh. Its stresses are corrected for a coarse k-mesh by runs of r²SCAN. r²SCAN has next to no gap there, so that correction is rough. With unscreened exchange a metal's shear constants may be further off.", "Elastic constants in GPa (atoms relaxed under strains of about 2%): C₁₁ = 520, C₁₂ = 167, C₄₄ = 117.", "A polycrystal, by Hill's mean: bulk modulus 285 GPa, shear modulus 138 GPa, Young's modulus 357 GPa, Poisson's ratio 0.29.", "With 4,096 k-points on the coarse mesh in place of 2,744, the bulk and shear moduli are 281 and 137 GPa, and single strains' stiffnesses move by up to 4%.", "Held at the hybrid's lattice and not its own, and with its atoms relaxed, r²SCAN gives a bulk modulus of 280 GPa and a shear modulus of 129 GPa."], "on_the_method": {"caveats": ["With 4,096 k-points on the coarse mesh in place of 2,744, the bulk and shear moduli are 281 and 137 GPa, and single strains' stiffnesses move by up to 4%."]}}, "run_times": {"this_calculation": ["r²SCAN relaxation in a fixed cell for the elastic constants (1 atom, 30×30×30 k-mesh, 1 step): 7 s on 4 vCPUs (Intel Xeon).", "r²SCAN relaxation in a fixed cell for the elastic constants, 2 runs (1 atom, 30×30×30 k-mesh, 1 step): 9 to 13 s each on 16 vCPUs (AMD EPYC).", "r²SCANh relaxation in a fixed cell for the elastic constants, 2 runs (1 atom, 14×14×14 k-mesh, 1 step): 87 s to 2.1 min each on 16 vCPUs (AMD EPYC).", "r²SCAN single point for the elastic constants, 6 runs (1 atom): from 3 s (14×14×14 k-mesh) to 20 s (30×30×30 k-mesh) on 4 vCPUs (Intel Xeon), summing to 53 s.", "r²SCANh single point for the elastic constants, 2 runs (1 atom, 16×16×16 k-mesh): 66 to 87 s each on 16 vCPUs (AMD EPYC).", "Together these used 1.8 vCPU-hours."]}}